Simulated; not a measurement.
{"formula": "Cu3InO6", "space_group": "Cmmm", "property": "electric field gradients and quadrupole couplings", "method": {"name": "r²SCAN", "program": "dft", "known_error": "In our tests on 74 crystals, none a known magnet or with a U, 83 quadrupole couplings lay typically 10% from the measured ones, but small ones can be far off, and in four salts with nearly degenerate d orbitals Fe's Mössbauer splittings were mostly 1.6 to 3 times too large."}, "notes": ["The gradients are for atoms at rest. Vzz is the tensor's principal value of largest size. A coupling is the size of eQVzz/h, for the isotope's tabulated quadrupole moment Q (Stone, IAEA, INDC(NDS)-0833, 2021). A site's number counts its element's sites in the structure's order.", "Spin–orbit coupling is left out, which can move the gradients at and beside In. In our tests it moved some heavy elements' by next to nothing, and Bi's in Bi₂Se₃ by over half.", "The gradients are those of the magnetic state, whose order, uneven filling of the orbitals or slight distortion can give a site a gradient or an asymmetry that the structure's symmetry forbids. Where it makes a site's atoms differ, the largest is given. An NQR line leaves out the hyperfine field of that order, which would split it.", "The remaining notes are on the crystal's structure and ground state.", "r²SCAN can choose the wrong magnetic order, or give one to a crystal that really has none."], "caution": "The crystal's structure or ground state is in some doubt; see the notes after the results.", "values": {"sites": {"Cu1": {"Vzz_1e21_V_per_m2": -3.94, "asymmetry": 0.3, "Vzz_axis": "along c", "isotope": "63Cu", "quadrupole_coupling_size_MHz": 21.0, "highest_NQR_line_MHz": 10.6}, "Cu2": {"Vzz_1e21_V_per_m2": -2.85, "asymmetry": 0.44, "Vzz_axis": "towards a neighbouring O", "isotope": "63Cu", "quadrupole_coupling_size_MHz": 15.2, "highest_NQR_line_MHz": 7.83}, "In": {"Vzz_1e21_V_per_m2": 15.1, "asymmetry": 0.13, "isotope": "115In", "quadrupole_coupling_size_MHz": 281, "highest_NQR_line_MHz": 46.8}, "O1": {"Vzz_1e21_V_per_m2": -6.27, "asymmetry": 0.12, "isotope": "17O", "quadrupole_coupling_size_MHz": 3.88, "highest_NQR_line_MHz": 1.16}, "O2": {"Vzz_1e21_V_per_m2": -10.3, "asymmetry": 0.34, "isotope": "17O", "quadrupole_coupling_size_MHz": 6.36, "highest_NQR_line_MHz": 1.87}}}, "structure": {"cell": {"a": 6.859, "b": 9.628, "c": 3.141}, "sites": [["Cu", "2a", 0, 0, 0], ["Cu", "4f", 0.25, 0.25, 0.5], ["In", "2b", 0.5, 0, 0], ["O", "4j", 0, 0.3475, 0.5], ["O", "8p", 0.1938, 0.1276, 0]], "relaxed_in": "r²SCAN", "starting_structure": "a calculated one from the Alexandria database"}, "ground_state": {"method": "r²SCAN", "program": "dft", "energy_above_hull_meV_per_atom": 40, "magnetic_order": "antiferromagnetic"}, "notes_on_the_results": {"notes": ["By Löwdin's projections, Cu1's d orbitals hold 9.15 electrons, and dxy + dx²−y² − (dxz + dyz)/2 − dz² is −0.61, with z along the axis of Vzz; Cu2's d orbitals hold 9.02 electrons, and dxy + dx²−y² − (dxz + dyz)/2 − dz² is +0.02, with z along the axis of Vzz. These counts move charge from anions to cations, so they compare only between sites with like neighbours, and to about 0.03 electron. A positive imbalance makes Vzz more positive, but uneven p orbitals, which aren't counted, often outweigh it.", "The remaining notes are on the crystal's structure and ground state.", "Without a U, the gap in r²SCAN of a compound with moments on an open d shell can be several times too narrow."]}, "run_times": {"this_property": ["r²SCAN single point with electric field gradients (20 atoms, 192 k-points, spin-polarised): 17 s on 16 vCPUs (AMD EPYC).", "r²SCAN single point (20 atoms, 192 k-points, spin-polarised): 28 s on 16 vCPUs (AMD EPYC).", "Together these used 12 vCPU-minutes."]}}